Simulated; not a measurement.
{"formula": "RuIrS4", "space_group": "P2_1/c", "property": "band gap", "method": {"name": "HSE06, without phonons or spin–orbit coupling", "program": "dft", "known_error": "In our tests HSE06 left no gap in two magnets that are measured to have one of about 1 eV or more."}, "notes": ["The calculation keeps the crystal's symmetry, so it could miss a gap that needs orbitals or charges to order, or atoms to pair."], "caution": "Some of these results are doubtful; see the notes after them.", "structure": {"cell": {"a": 5.667, "b": 5.665, "c": 5.673, "beta": 90.51}, "sites": [["Ru", "2a", 0, 0, 0], ["Ir", "2d", 0.5, 0, 0.5], ["S", "4e", 0.1177, 0.1204, 0.6203], ["S", "4e", 0.3706, 0.6266, 0.6274]], "relaxed_in": "r²SCAN", "starting_structure": "a calculated one from the Alexandria database"}, "values": {"band_gap_eV": 0.0, "sizes_of_the_largest_moments_within_atomic_spheres_μB": {"S": 0.21}}, "ground_state": {"method": "r²SCAN", "program": "dft", "energy_above_hull_meV_per_atom": 71, "band_gap_eV": 0.0, "band_gap_with_spin_orbit_eV": 0.0, "magnetic_order": "ferromagnetic", "kind_of_order_is_decided_in_this_method": false}, "notes_on_the_results": {"notes": ["Neither spin has a gap at the Fermi level in HSE06.", "HSE06's run for the gap ends with other moments than the ground state's: the net moment per formula unit goes from 0.37 to 0.76 μB.", "The remaining notes are on the crystal's structure and ground state.", "The magnetic order is undecided, since no order with opposed spins was tried. DFT often gives a metal weak moments that the real one lacks, so this one's may not be real."]}, "run_times": {"this_property": ["HSE06 single point with band energies (12 atoms, 90 k-points, bands at 15 k-points, spin-polarised): 75 s on 16 vCPUs (AMD EPYC).", "PBEsol+U single point (12 atoms, 3×3×3 k-mesh, spin-polarised): 10 s on 4 vCPUs (AMD EPYC).", "HSE06 single point (12 atoms, 90 k-points, spin-polarised): 83 s on 16 vCPUs (AMD EPYC).", "Together these used 43 vCPU-minutes."]}}